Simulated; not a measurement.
{"formula": "MnNi3Ga2", "space_group": "P4/mmm", "property": "Bader charges", "method": {"name": "r²SCAN, with Bader's analysis of the density", "program": "our DFT code", "known_error": "In our tests on over 100 crystals, our DFT code's and VASP's mean charges of an element differed by 0.01 e in the median, and by about 0.3 e at most, in perchlorates, where our DFT code's match a calculation with all the electrons."}, "notes": ["Sites are numbered by element in the order of the structure's list, and are given only where an element's atoms differ by 0.05 e or more.", "A Bader charge is not an oxidation state: in a salt it's usually smaller, and in an alloy it also counts how the atoms share the space.", "Our own script averages the atoms' charges, and gives any maximum of the density on a bond between two like atoms of a non-metal or metalloid to those atoms.", "Electrons between the atoms, as in an electride, count as an atom's unless the density has a maximum there.", "The remaining notes are on the crystal's structure and ground state.", "r²SCAN can give a metal moments that are too large, or that the real one lacks, and can choose the wrong order."], "caution": "The crystal's structure or ground state is in some doubt; see the notes after the results.", "values": {"mean_charges_e": {"Mn": 0.64, "Ni": -0.42, "Ga": 0.31}, "charges_of_unlike_sites_e": {"Ni1": -0.35, "Ni2": -0.46}, "mean_basin_volumes_Å3": {"Mn": 10.9, "Ni": 12.5, "Ga": 12.0}}, "structure": {"cell": {"a": 2.935, "c": 8.4}, "sites": [["Mn", "1a", 0, 0, 0], ["Ni", "1d", 0.5, 0.5, 0.5], ["Ni", "2h", 0.5, 0.5, 0.1718], ["Ga", "2g", 0, 0, 0.3321]], "relaxed_in": "r²SCAN", "starting_structure": "a calculated one from the Alexandria database"}, "ground_state": {"method": "r²SCAN", "program": "our DFT code", "energy_above_hull_meV_per_atom": 56, "magnetic_order": "antiferromagnetic", "kind_of_order_is_decided_in_this_method": false}, "notes_on_the_results": {"notes": ["The remaining notes are on the crystal's structure and ground state.", "Another structure of this formula, one from Alexandria in space group P-3m1, lies 33 meV per atom below the crystal.", "The magnetic order is undecided, since the lowest states are too close to rank with confidence."]}, "run_times": {"this_property": ["Our DFT code, r²SCAN single point with Bader charges (12 atoms, 576 k-points, spin-polarised): 59 s on 16 vCPUs (Intel Xeon)."]}}